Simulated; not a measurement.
{"formula": "C7H8ClNOZn", "space_group": "P2_12_12_1", "property": "band gap under pressure", "method": {"name": "r²SCAN+rVV10, from cells of slightly less and more volume with the shape and atoms relaxed, at 0 K", "program": "dft", "known_error": "In our tests of r²SCAN on nine mostly stiff crystals without moments, the gap's dE/d ln V was on average 1.0 eV from the measured one and its dE/dP 7 meV per GPa, though a soft crystal's error per GPa can be many times that."}, "notes": ["The remaining notes are on the crystal's structure and ground state.", "The gap in r²SCAN+rVV10 is typically 20 to 30% too narrow, by our tests."], "caution": "Some of these results are doubtful; see the notes after them.", "structure": {"cell": {"a": 4.767, "b": 9.188, "c": 18.217}, "sites": [["N", "4a", -0.0134, 0.0781, 0.1071], ["H", "4a", -0.0121, 0.06, 0.5254], ["H", "4a", -0.0225, 0.3458, 0.7752], ["H", "4a", 0.1531, 0.2259, 0.8362], ["H", "4a", 0.0534, 0.6059, 0.7822], ["H", "4a", 0.1446, 0.7352, 0.0587], ["H", "4a", 0.1767, 0.711, 0.256], ["H", "4a", 0.2261, 0.1837, 0.3487], ["H", "4a", 0.2596, 0.0357, 0.4608], ["Zn", "4a", 0.1165, 0.2731, 0.0671], ["C", "4a", 0.0376, 0.8231, 0.0868], ["C", "4a", 0.1075, 0.9667, 0.0715], ["C", "4a", 0.1663, 0.2951, 0.3609], ["C", "4a", 0.2076, 0.5523, 0.3405], ["C", "4a", 0.1785, 0.9966, 0.5138], ["C", "4a", 0.1791, 0.3199, 0.8002], ["C", "4a", 0.2097, 0.5889, 0.8243], ["O", "4a", 0.1195, 0.8478, 0.5113], ["Cl", "4a", 0.2447, 0.5361, 0.6308]], "relaxed_in": "r²SCAN+rVV10", "starting_structure": "a measured one from the Crystallography Open Database"}, "values": {"gap_slope_with_pressure_meV_per_GPa": null, "gap_slope_with_log_volume_eV": null, "least_direct_gap_slope_with_log_volume_eV": null, "hydrostatic_bulk_modulus_GPa": null}, "ground_state": {"method": "r²SCAN+rVV10", "program": "dft", "energy_above_hull_meV_per_atom": 165, "band_gap_eV": 3.59, "magnetic_order": "none"}, "notes_on_the_results": {"notes": ["Under pressure the structure rearranges, with atoms moving by up to 0.20 Å, so the numbers that follow may be far off, and don't count as results. With 2% less and more volume (steps of 0.02 in ln V), and the shape and atoms relaxed, the pressure changes by +0.17 and −0.13 GPa, which is a bulk modulus of 7.6 GPa. Each 1% of volume changes a by 1.04%, b by 0.07% and c by −0.11%. The r²SCAN+rVV10 gap changes by −4 meV when squeezed and by +17 meV when stretched. Those make no single slope. The squeezed side alone gives a dE/d ln V of 0.21 eV and the stretched side 0.85, and neither counts as a result. The least direct gap changes by +6 meV when squeezed and by +16 meV when stretched. Those make no single slope. The squeezed side alone gives a dE/d ln V of −0.31 eV and the stretched side 0.82, and neither counts as a result.", "Its elastic constants didn't settle whether the structure is mechanically stable, and these results are for it with its symmetry kept.", "The remaining notes are on the crystal's structure and ground state.", "Its volume ends 6% smaller than in the measured structure from which it began. The calculation leaves out thermal and zero-point expansion."]}, "run_times": {"this_property": ["r²SCAN+rVV10 relaxation in a fixed cell, 8 runs (76 atoms, 60 k-points): from 54 s (1 step) to 6.5 min (12 steps) on 16 vCPUs, summing to 25 min.", "r²SCAN+rVV10 single point with band energies, 3 runs (76 atoms, 12 k-points, bands at 25 k-points): 26 to 35 s each on 16 vCPUs (Intel Xeon), summing to 92 s.", "Together these used 7.0 vCPU-hours."]}}